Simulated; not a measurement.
{"formula": "Hf2ZrGa2", "space_group": "P4/mbm", "property": "magnetic ground state among collinear orders", "method": {"name": "r²SCAN", "program": "dft", "known_error": "On metals with no moment on V to Ni or in an f shell in our tests, it told rightly whether a magnet has a net moment or is an antiferromagnet in 4 of 7, gave moments to 7 of 18 that have no magnetic order, and made weak magnets' moments several times too large. Its competing phases and elements may have used any of our builds. Put on one zero, their energies agreed within 0.13 meV per atom in nine of ten, but about one magnetic run in fifty ended in another state."}, "notes": ["The moments are spins alone, and a site's is that within a sphere whose radius is about 0.4 of its atom's shortest bond.", "The values with spin–orbit coupling rest on a further run, with no atom moved and the spins started along c. All the others leave it out."], "caution": "Some of these results are doubtful; see the notes after them.", "values": {"magnetic_order": "antiferromagnetic", "kind_of_order_is_decided_in_this_method": true, "net_moment_μB_per_formula_unit": 0.0, "site_moments_μB": {"Zr": [0.49, -0.49]}, "with_spin_orbit": {"sizes_of_spin_moments_μB": {"Zr": 0.47}}, "without_it_on_the_same_k_points": {"sizes_of_spin_moments_μB": {"Zr": 0.48}}, "list_of_orders": [{"order": "the ground state's order (spins opposed in all of the Zr–Zr pairs at 3.64 Å)", "energy_meV_per_magnetic_atom": -15.8}, {"order": "parallel spins (0.1 μB on Zr)", "energy_meV_per_magnetic_atom": -2.1}, {"order": "no moments", "energy_meV_per_magnetic_atom": 0}]}, "structure": {"cell": {"a": 7.278, "c": 3.666}, "sites": [["Hf", "4g", 0.177, 0.677, 0], ["Zr", "2b", 0, 0, 0.5], ["Ga", "4h", 0.3778, 0.8778, 0.5]], "relaxed_in": "r²SCAN", "starting_structure": "a calculated one from the Alexandria database"}, "ground_state": {"method": "r²SCAN", "program": "dft", "energy_above_hull_meV_per_atom": 38}, "notes_on_the_results": {"notes": ["By their coarse meshes of k-points, the list's energies can be several meV off.", "Spins are opposed in all of the Zr–Zr pairs at 3.67 Å and in none at 5.15 Å. The spins form alternating (001) layers, 3.7 Å apart. DFT often gives a metal weak moments that the real one lacks, so this one's may not be real.", "This is the lowest state found from 12 collinear starts. The list's distances and energies, per Zr, are from rougher runs with fewer k-points, on the structure relaxed from parallel spins. With the two compared states relaxed and with the full k-points, this state lies 19.6 meV per Zr below the state without moments."]}}